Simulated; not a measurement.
{"material": "amorphous Si₃₉Te₆₁", "family": "selector and phase-change alloys", "design": {"base": "Te", "second": "Si", "second_percent": 39, "third": null, "third_percent": 0, "fourth": null, "fourth_percent": 0}, "nominal_atomic_percent": {"Si": 39.0, "Te": 61.0}, "method": "One cell of this glass, which learned potentials quenched from the melt and DFT then relaxed. One cell's values scatter about the glass's. The melts were cooled under a load, which was chosen to bring six trial glasses near their measured densities. So fast a quench leaves more disorder than a real glass has, and the composition may really crystallise or unmix. VASP then calculated the cells in r²SCAN+rVV10 at one k-point, without spin. A cell counts as relaxed if no force is over 0.15 eV/Å. A learned potential proposes how the ions follow a strain or a field, and directions in which it slides are pinned. That can leave one cell's modulus a fifth too high. The moduli are Voigt's averages, an upper bound. Neighbours are counted within 0.4 Å of the sum of their covalent radii but not across four-membered rings, and their means are over the atoms. The mean bond length averages each kind of bond's median. The formation energy is from the elements' crystals and molecules, whose runs had their own cutoff and k-meshes, with no correction. The electrons' responses are plain r²SCAN's. The spectrum is of independent electrons on a finer mesh, with the empty bands raised by HSE06's shift. Tauc's line is fitted where α is 100,000 to 400,000 per cm. The index is at 1550 nm, from that spectrum alone. The index leaves out the defects' absorption, below the Tauc gap or under 0.25 eV in r²SCAN. A nearly gapless cell's index can be a fifth from the others'.", "check_against_measurements": {"summary": "Against measurements on chalcogenide films and glasses, this method's mean error, and its root-mean-square error in a change, were: density 3% low and 4% (32 cases, and 1 with no value); Young's modulus 14% low and 20% (32 cases); index 7% high and 11% (18 cases); dielectric constant κ 4% high and 24% (8 cases, and 2 with no value); Tauc gap 22% low and 29% (27 cases). Over amorphous materials of all sorts, they were 1% high and 2% for 50 bond lengths, and 1% high and 13% for 53 coordination numbers. Between like materials the Tauc gap did no better than predicting no change. There were too few cases to judge dielectric constant κ. No formation energy or thermal conductivity was compared.", "properties": {"density": {"bar": "met", "least_change_taken_as_resolved": "10%"}, "Young's modulus": {"bar": "missed, with an error in a change of 20%, against a bar of 13% and 44% for predicting no change", "least_change_taken_as_resolved": "22%"}, "refractive index": {"bar": "missed, with an error in a change of 11%, against a bar of 3.5% and 22% for predicting no change", "least_change_taken_as_resolved": "13%"}, "mean bond length": {"bar": "missed, with an error in a change of 2.7% among films, against a bar of 2% and 22% for predicting no change", "least_change_taken_as_resolved": "4%"}, "mean coordination number": {"bar": "missed, with an error in a change of 13% (15% among films), against a bar of 10% and 69% for predicting no change", "least_change_taken_as_resolved": "17%"}}, "failed": {"Tauc gap, between like materials": "an error in a change of 29%, against a bar of 9% and 24% for predicting no change"}}, "atoms_in_the_cell": {"Si": 39, "Te": 61}, "density_g_per_cm3": 4.357, "youngs_modulus_gpa": 24.378, "mean_coordination": 2.78, "mean_bond_length_angstrom": 2.517, "formation_energy_ev_per_atom": 0.009, "static_dielectric_constant": 10.353, "refractive_index": 2.95, "tauc_gap_ev": 1.328, "bulk_modulus_gpa": 16.735, "shear_modulus_gpa": 9.695, "electronic_dielectric_constant": 8.257, "hse06_gap_between_levels_at_gamma_ev": 1.308, "failures": [], "structure_from_the_learned_potential": {"cubic_cell_side_angstrom": 15.024, "positions_angstrom": {"Si": [[12.405, 14.711, 4.566], [13.675, 5.036, 4.044], [4.916, 9.153, 5.365], [14.259, 6.558, 0.703], [13.234, 5.613, 7.614], [2.936, 14.879, 9.788], [13.877, 13.683, 6.061], [4.599, 0.597, 3.297], [4.581, 2.183, 0.506], [0.217, 11.423, 12.058], [5.249, 3.528, 12.716], [14.175, 12.037, 1.392], [5.36, 12.391, 11.292], [4.526, 3.353, 9.201], [6.363, 13.006, 9.28], [0.286, 10.328, 0.166], [4.707, 7.801, 1.858], [0.242, 11.896, 8.364], [10.846, 1.97, 12.708], [9.908, 9.913, 9.97], [0.754, 13.991, 9.297], [8.542, 9.151, 1.837], [11.268, 13.832, 2.664], [11.624, 2.907, 1.376], [10.172, 2.31, 4.326], [0.921, 8.233, 1.157], [3.677, 9.304, 3.353], [12.289, 3.164, 3.614], [0.271, 12.262, 4.8], [12.011, 6.896, 1.515], [5.354, 7.263, 8.456], [6.134, 9.231, 9.51], [8.955, 13.257, 11.865], [6.839, 2.485, 5.862], [4.348, 5.646, 9.898], [11.416, 3.695, 9.427], [1.857, 13.064, 3.277], [6.575, 7.555, 4.973], [6.874, 10.999, 8.094]], "Te": [[10.264, 5.053, 1.16], [1.676, 11.077, 6.479], [10.888, 11.642, 11.592], [7.34, 6.437, 7.112], [13.665, 4.691, 9.908], [9.457, 12.497, 3.83], [10.8, 8.931, 0.597], [1.355, 8.343, 3.656], [3.74, 2.897, 2.766], [1.847, 6.129, 9.84], [6.659, 8.375, 0.314], [10.462, 0.495, 6.051], [12.865, 2.159, 14.333], [14.453, 13.782, 11.489], [0.124, 5.004, 6.081], [5.334, 5.946, 3.476], [2.786, 14.765, 4.814], [12.512, 7.252, 3.97], [8.847, 8.328, 4.183], [14.251, 5.546, 13.4], [11.636, 1.327, 10.387], [5.862, 11.427, 5.81], [11.999, 12.923, 0.398], [12.994, 8.149, 7.573], [9.341, 10.676, 7.643], [14.878, 0.535, 7.503], [9.877, 1.035, 2.044], [8.192, 3.905, 4.173], [4.652, 14.364, 7.999], [9.244, 0.155, 13.542], [5.357, 5.997, 12.168], [8.233, 2.209, 7.824], [8.468, 14.31, 9.644], [3.009, 7.222, 0.06], [3.416, 8.001, 7.045], [7.067, 12.119, 13.116], [8.012, 11.618, 1.69], [4.528, 3.305, 6.616], [11.14, 4.303, 6.989], [0.705, 7.495, 12.059], [6.71, 3.299, 14.758], [0.116, 4.595, 2.03], [11.846, 8.246, 10.082], [9.938, 4.366, 12.828], [4.17, 10.228, 10.752], [9.292, 4.718, 10.203], [3.011, 2.761, 13.652], [13.617, 9.882, 13.34], [4.91, 14.713, 0.959], [3.67, 11.57, 2.234], [6.704, 0.254, 4.638], [8.035, 8.616, 11.059], [0.604, 14.084, 1.384], [3.718, 14.144, 12.076], [13.427, 11.073, 3.606], [6.223, 2.264, 10.725], [2.082, 11.383, 13.771], [2.264, 2.336, 9.796], [14.074, 1.449, 3.928], [0.511, 10.053, 9.98], [12.839, 12.06, 7.677]]}}, "structure_relaxed_by_dft": {"cubic_cell_side_angstrom": 15.014, "positions_angstrom": {"Si": [[12.41, 14.748, 4.546], [13.648, 5.052, 3.978], [4.837, 9.055, 5.354], [14.158, 6.65, 0.66], [13.341, 5.588, 7.612], [2.92, 14.794, 9.746], [13.839, 13.683, 6.061], [4.557, 0.548, 3.35], [4.524, 2.145, 0.531], [0.425, 11.641, 12.087], [5.286, 3.484, 12.71], [14.09, 12.026, 1.4], [5.342, 12.21, 11.365], [4.596, 3.328, 9.243], [6.279, 12.804, 9.313], [0.271, 10.392, 0.159], [4.632, 7.837, 1.79], [0.2, 11.922, 8.381], [10.735, 2.002, 12.697], [10.022, 9.937, 9.903], [0.717, 14.03, 9.255], [8.474, 9.172, 1.803], [11.264, 13.878, 2.653], [11.655, 2.881, 1.33], [10.2, 2.325, 4.296], [0.831, 8.298, 1.123], [3.596, 9.269, 3.351], [12.315, 3.161, 3.566], [0.2, 12.229, 4.809], [11.939, 6.89, 1.532], [5.352, 7.191, 8.469], [6.197, 9.081, 9.589], [8.919, 13.258, 11.831], [6.892, 2.423, 5.902], [4.333, 5.615, 9.913], [11.419, 3.726, 9.419], [1.802, 13.026, 3.315], [6.482, 7.472, 4.884], [6.834, 10.841, 8.118]], "Te": [[10.233, 5.003, 1.193], [1.564, 10.999, 6.479], [10.92, 11.743, 11.487], [7.257, 6.341, 7.019], [13.769, 4.477, 9.842], [9.49, 12.511, 3.86], [10.732, 8.925, 0.59], [1.285, 8.311, 3.628], [3.573, 2.791, 2.766], [1.835, 6.132, 9.813], [6.558, 8.5, 0.253], [10.491, 0.565, 6.074], [12.83, 2.146, 14.243], [14.484, 13.916, 11.495], [0.182, 5.02, 5.974], [5.296, 5.906, 3.295], [2.775, 14.674, 4.889], [12.429, 7.235, 3.998], [8.769, 8.239, 4.107], [13.937, 5.899, 13.29], [11.459, 1.335, 10.365], [5.845, 11.297, 5.808], [11.961, 12.96, 0.367], [13.379, 8.129, 7.611], [9.287, 10.567, 7.583], [14.824, 0.579, 7.473], [9.849, 1.048, 2.023], [8.215, 3.892, 4.212], [4.497, 13.961, 7.962], [9.136, 0.161, 13.5], [5.358, 5.959, 12.179], [8.322, 2.267, 7.847], [8.306, 14.236, 9.602], [2.911, 7.317, 15.001], [3.382, 7.959, 7.103], [7.116, 12.075, 13.143], [7.973, 11.647, 1.755], [4.554, 3.116, 6.676], [11.134, 4.448, 6.999], [0.539, 7.693, 11.865], [6.666, 3.286, 14.819], [0.07, 4.649, 1.914], [12.174, 8.552, 10.06], [9.863, 4.422, 12.843], [4.486, 9.814, 11.316], [9.44, 4.991, 10.202], [3.019, 2.705, 13.619], [13.736, 10.027, 13.184], [4.858, 14.665, 0.999], [3.63, 11.544, 2.278], [6.727, 0.235, 4.596], [8.223, 8.57, 11.017], [0.522, 14.091, 1.466], [3.72, 14.037, 12.036], [13.341, 11.056, 3.609], [6.332, 2.248, 10.746], [2.159, 11.523, 13.928], [2.343, 2.292, 9.809], [14.119, 1.502, 4.012], [1.238, 10.413, 10.044], [12.777, 12.05, 7.674]]}}, "run_times": ["melt and quench on a learned NEP in LAMMPS, and an anneal on PET-MAD-S 1.6, 6 runs (100 atoms): 604 to 713 s each on 4 vCPUs (AMD EPYC).", "r²SCAN+rVV10 relaxation in VASP, 6 runs (100 atoms): 422 to 816 s each on 16 vCPUs (AMD EPYC, Intel Xeon).", "r²SCAN response to a field in VASP, 4 runs (100 atoms): 1,151 to 1,958 s each on 16 vCPUs (AMD EPYC, Intel Xeon).", "r²SCAN+rVV10 force constants in VASP, 4 runs (100 atoms): 496 to 1,152 s each on 16 vCPUs (AMD EPYC, Intel Xeon).", "r²SCAN+rVV10 elastic constants in VASP, 6 runs (100 atoms): 764 to 1,088 s each on 16 vCPUs (AMD EPYC, Intel Xeon).", "HSE06 levels in VASP, 4 runs (100 atoms): 130 to 234 s each on 16 vCPUs (AMD EPYC, Intel Xeon).", "r²SCAN optical spectrum in VASP, 4 runs (100 atoms): 434 to 732 s each on 16 vCPUs (AMD EPYC, Intel Xeon)."]}